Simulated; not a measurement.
{"material": "amorphous Si₅₃Al₂₄B₁₈Zr₅ oxynitride with 22% N", "family": "silicate glasses and oxynitrides", "design": {"base": "Si", "second": "Al", "second_percent": 24, "third": "B", "third_percent": 18, "fourth": "Zr", "fourth_percent": 5, "nitrogen": 22}, "nominal_atomic_percent": {"Al": 9.19, "B": 6.89, "N": 13.58, "O": 48.14, "Si": 20.29, "Zr": 1.91}, "method": "One cell of this glass, which learned potentials quenched from the melt and DFT then relaxed. One cell's values scatter about the glass's. Springs kept the hot anions from pairing. So fast a quench leaves more disorder than a real glass has, and the composition may really crystallise or unmix. VASP then calculated the cells in r²SCAN+rVV10 at one k-point, without spin. A cell counts as relaxed if no force is over 0.15 eV/Å. A learned potential proposes how the ions follow a strain or a field, and directions in which it slides are pinned. That can leave one cell's modulus a fifth too high. The moduli are Voigt's averages, an upper bound. Neighbours are counted within 1.32 times the cation's usual distance to its three nearest anions, and their means are over the cations. The mean bond length averages each kind of bond's median. The formation energy is from the elements' crystals and molecules, whose runs had their own cutoff and k-meshes, with no correction. The electrons' responses are plain r²SCAN's. The spectrum is of independent electrons on a finer mesh, with the empty bands raised by HSE06's shift. Tauc's line is fitted where α is 30,000 to 200,000 per cm, and no gap is given where it ends well below the cells' lowest transitions. The index is at 633 nm, from ε∞ in a finite field, with that spectrum's dispersion.", "check_against_measurements": {"summary": "Against measurements on dense films and bulk glasses of oxides and oxynitrides, this method's mean error, and its root-mean-square error in a change, were: density 1% low and 5% (45 cases); Young's modulus 18% low and 21% (29 cases); index 1% high and 3% (34 cases); dielectric constant κ 3% low and 37% (76 cases); Tauc gap 13% low and 23% (31 cases, and 1 with no value). Over amorphous materials of all sorts, they were 1% high and 2% for 50 bond lengths, and 1% high and 13% for 53 coordination numbers. No formation energy or thermal conductivity was compared.", "properties": {"density": {"bar": "met", "least_change_taken_as_resolved": "12%"}, "Young's modulus": {"bar": "missed, with an error in a change of 21% (23% among films), against a bar of 11% and 64% for predicting no change", "least_change_taken_as_resolved": "26%"}, "refractive index": {"bar": "missed, with an error in a change of 4.1% among films, against a bar of 3.5% and 19% for predicting no change", "least_change_taken_as_resolved": "7%"}, "dielectric constant κ": {"bar": "missed, with an error in a change of 37% (45% among films), against a bar of 15% and 90% for predicting no change", "least_change_taken_as_resolved": "57%"}, "Tauc gap": {"bar": "missed, with an error in a change of 23%, against a bar of 9% and 39% for predicting no change", "least_change_taken_as_resolved": "26%"}, "mean bond length": {"bar": "missed, with an error in a change of 2.7% among films, against a bar of 2% and 22% for predicting no change", "least_change_taken_as_resolved": "4%"}, "mean coordination number": {"bar": "missed, with an error in a change of 13% (15% among films), against a bar of 10% and 69% for predicting no change", "least_change_taken_as_resolved": "17%"}}}, "caution": "Some of these results are doubtful; see the notes after them.", "atoms_in_the_cell": {"Al": 9, "B": 7, "N": 14, "O": 49, "Si": 21, "Zr": 2}, "density_g_per_cm3": 2.502, "youngs_modulus_gpa": 75.833, "mean_coordination": 3.923, "mean_bond_length_angstrom": 1.687, "formation_energy_ev_per_atom": -2.464, "bulk_modulus_gpa": 40.439, "shear_modulus_gpa": 31.931, "failures": [], "structure_from_the_learned_potential": {"cubic_cell_side_angstrom": 11.184, "positions_angstrom": {"Al": [[2.796, 9.697, 4.643], [2.477, 0.301, 10.863], [1.6, 4.382, 8.849], [2.179, 4.669, 0.703], [10.634, 0.041, 9.161], [8.243, 6.414, 6.337], [10.747, 9.255, 2.103], [0.175, 6.419, 1.453], [10.626, 3.903, 10.895]], "B": [[3.704, 9.276, 9.645], [7.249, 0.569, 6.021], [4.661, 4.092, 5.731], [6.969, 6.954, 8.669], [5.528, 2.446, 5.79], [9.037, 3.952, 6.046], [9.044, 7.29, 1.774]], "N": [[6.47, 3.468, 9.274], [0.784, 0.6, 10.235], [0.231, 10.899, 1.671], [2.78, 0.716, 1.504], [7.395, 8.365, 8.44], [10.609, 0.001, 5.266], [0.782, 1.931, 3.348], [9.944, 9.94, 8.033], [10.738, 2.453, 0.945], [8.886, 5.168, 5.237], [6.355, 1.382, 5.635], [10.032, 7.929, 0.886], [7.106, 5.935, 7.655], [5.517, 3.592, 6.816]], "O": [[5.203, 9.005, 9.831], [0.232, 6.045, 4.42], [3.33, 9.631, 8.349], [1.821, 8.273, 4.964], [1.161, 1.881, 6.115], [4.281, 5.11, 0.363], [3.776, 9.434, 3.252], [2.734, 6.253, 3.462], [10.297, 1.176, 7.724], [0.708, 7.801, 2.614], [1.224, 3.983, 10.525], [3.299, 7.702, 9.876], [3.219, 3.943, 8.513], [5.095, 4.999, 2.806], [9.578, 7.401, 9.135], [10.075, 3.862, 3.332], [7.201, 10.807, 9.709], [2.75, 3.358, 1.613], [5.716, 10.332, 7.618], [8.185, 10.972, 6.409], [4.5, 2.94, 4.975], [5.147, 7.329, 3.997], [3.205, 9.972, 10.692], [8.984, 3.753, 10.328], [1.767, 11.063, 4.049], [7.431, 1.783, 0.032], [9.248, 9.477, 2.993], [7.782, 7.742, 1.85], [0.68, 4.699, 1.868], [5.069, 7.965, 1.474], [7.677, 10.452, 1.087], [9.544, 0.279, 10.707], [5.104, 2.632, 1.478], [0.596, 8.148, 10.205], [4.314, 5.33, 5.364], [9.175, 7.814, 6.539], [9.617, 6.272, 2.57], [6.459, 6.616, 9.896], [6.818, 4.312, 0.705], [3.97, 1.019, 7.879], [3.661, 10.427, 5.902], [3.659, 1.799, 10.629], [1.854, 6.428, 0.428], [8.197, 3.628, 7.07], [6.459, 9.486, 3.183], [1.497, 6.104, 8.872], [10.117, 3.13, 5.883], [0.313, 3.53, 8.091], [10.558, 5.785, 11.025]], "Si": [[0.647, 0.989, 4.822], [5.093, 8.614, 2.976], [5.328, 4.246, 1.381], [1.482, 0.556, 2.522], [7.887, 0.26, 11.02], [6.839, 4.215, 7.788], [0.04, 3.153, 2.42], [6.398, 9.638, 8.899], [11.108, 2.473, 6.992], [3.605, 2.111, 1.113], [4.3, 5.96, 3.86], [4.122, 10.662, 7.384], [9.831, 10.998, 6.662], [1.415, 7.111, 3.972], [10.371, 7.349, 10.495], [9.071, 8.492, 8.006], [1.807, 7.091, 10.062], [10.959, 0.833, 0.416], [10.002, 5.342, 3.964], [7.805, 9.367, 2.306], [7.467, 3.357, 10.666]], "Zr": [[4.92, 7.071, 10.977], [4.511, 2.622, 8.85]]}}, "structure_relaxed_by_dft": {"cubic_cell_side_angstrom": 11.118, "positions_angstrom": {"Al": [[2.74, 9.631, 4.626], [2.504, 0.323, 10.798], [1.613, 4.383, 8.788], [2.226, 4.658, 0.723], [10.605, 0.026, 9.097], [8.126, 6.4, 6.242], [10.673, 9.199, 2.088], [0.167, 6.37, 1.433], [10.599, 3.878, 10.778]], "B": [[3.726, 9.185, 9.594], [7.134, 0.561, 6.01], [4.566, 4.04, 5.73], [6.993, 6.898, 8.634], [5.419, 2.383, 5.738], [8.959, 3.933, 5.991], [8.957, 7.249, 1.722]], "N": [[6.421, 3.455, 9.226], [0.815, 0.589, 10.161], [0.219, 10.84, 1.661], [2.78, 0.697, 1.517], [7.424, 8.308, 8.399], [10.482, 0.068, 5.215], [0.787, 1.938, 3.333], [9.938, 9.873, 7.952], [10.706, 2.449, 0.908], [8.763, 5.129, 5.166], [6.222, 1.308, 5.526], [9.944, 7.892, 0.841], [7.032, 5.901, 7.592], [5.47, 3.528, 6.766]], "O": [[5.239, 8.909, 9.769], [0.194, 5.988, 4.396], [3.339, 9.49, 8.281], [1.775, 8.211, 4.974], [1.163, 1.879, 6.111], [4.241, 5.06, 0.374], [3.695, 9.365, 3.222], [2.699, 6.214, 3.442], [10.223, 1.196, 7.702], [0.676, 7.753, 2.601], [1.283, 3.979, 10.469], [3.324, 7.661, 9.872], [3.206, 3.924, 8.386], [5.086, 4.99, 2.825], [9.615, 7.293, 8.983], [9.973, 3.826, 3.267], [7.166, 10.784, 9.616], [2.76, 3.351, 1.67], [5.702, 10.232, 7.537], [8.099, 10.955, 6.455], [4.346, 2.889, 4.977], [5.102, 7.304, 4.03], [3.272, 9.954, 10.612], [8.947, 3.739, 10.242], [1.721, 10.993, 4.05], [7.395, 1.791, 0.054], [9.174, 9.39, 2.983], [7.689, 7.698, 1.805], [0.695, 4.68, 1.869], [5.035, 7.898, 1.493], [7.613, 10.393, 1.066], [9.499, 0.276, 10.626], [5.112, 2.605, 1.534], [0.611, 8.139, 10.146], [4.25, 5.293, 5.369], [9.103, 7.779, 6.41], [9.538, 6.237, 2.521], [6.57, 6.556, 9.897], [6.79, 4.314, 0.716], [3.936, 0.964, 7.881], [3.627, 10.367, 5.857], [3.654, 1.833, 10.606], [1.839, 6.408, 0.443], [8.138, 3.574, 7.02], [6.398, 9.449, 3.187], [1.517, 6.103, 8.809], [10.083, 3.166, 5.841], [0.279, 3.544, 8.089], [10.506, 5.743, 10.938]], "Si": [[0.626, 1.016, 4.8], [5.035, 8.569, 2.982], [5.309, 4.22, 1.408], [1.471, 0.549, 2.518], [7.848, 0.274, 10.944], [6.783, 4.179, 7.729], [0.047, 3.146, 2.39], [6.412, 9.572, 8.826], [11.034, 2.488, 6.969], [3.608, 2.096, 1.171], [4.258, 5.932, 3.873], [4.104, 10.559, 7.336], [9.746, 10.972, 6.627], [1.373, 7.061, 3.963], [10.321, 7.305, 10.4], [9.079, 8.421, 7.902], [1.82, 7.077, 10.018], [10.916, 0.832, 0.398], [9.897, 5.298, 3.911], [7.73, 9.317, 2.289], [7.433, 3.355, 10.607]], "Zr": [[4.989, 7.02, 10.915], [4.476, 2.596, 8.81]]}}, "notes_on_the_results": {"known_limit": "Over the 6 cells of amorphous Si₅₃Al₂₄B₁₈Zr₅ oxynitride with 22% N, 4 of the 42 B atoms have only two neighbours. The learned potential's fast quench often leaves such atoms, so boron's coordination here, and the properties that depend on it, needn't be a real glass's."}, "run_times": ["melt and quench on the learned potential PET-MAD-S 1.6 (with VASP's single points, to correct its pressure), 6 runs (99 to 102 atoms): 3,590 to 8,650 s each on 4 vCPUs (AMD EPYC, Intel Xeon).", "r²SCAN+rVV10 relaxation in VASP, 6 runs (99 to 102 atoms): 230 to 433 s each on 16 vCPUs (AMD EPYC, Intel Xeon).", "r²SCAN response to a field in VASP, 4 runs (99 to 102 atoms): 629 to 1,293 s each on 16 vCPUs (AMD EPYC, Intel Xeon).", "r²SCAN+rVV10 force constants in VASP, 4 runs (99 to 102 atoms): 480 to 623 s each on 16 vCPUs (AMD EPYC, Intel Xeon).", "r²SCAN+rVV10 elastic constants in VASP, 6 runs (99 to 102 atoms): 605 to 1,988 s each on 16 vCPUs (AMD EPYC, Intel Xeon).", "HSE06 levels in VASP, 4 runs (99 to 102 atoms): 138 to 335 s each on 16 vCPUs (AMD EPYC).", "r²SCAN optical spectrum in VASP, 4 runs (99 to 102 atoms): 377 to 1,126 s each on 16 vCPUs (AMD EPYC)."]}